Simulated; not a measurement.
{"formula": "La2Pt4AgSi3", "space_group": "P-4m2", "property": "relaxed structure and formation energy", "method": {"name": "r²SCAN", "program": "our DFT code", "known_error": "On alloys and other crystals with few anions or none in our tests, it missed measured formation enthalpies by 0.05 eV per atom and volumes by 1.5% on average. Its competing phases and elements may have used any of our builds. Put on one zero, their energies agreed within 0.13 meV per atom in nine of ten, but about one magnetic run in fifty ended in another state."}, "notes": ["A learned potential took the relaxation's first steps, and DFT finished it. No distortion of lower symmetry was looked for, except any that an order of spins or orbitals brings, so the crystal may be unstable against one.", "The values with spin–orbit coupling rest on a further run, with no atom moved. All the others leave it out. In our tests on six compounds, our DFT code and VASP differed by 0.01 eV per atom on average in the coupling's effect on the formation energy.", "The hull is built from a list of measured and predicted phases of these elements, in the same method. Most of those were relaxed by a learned potential and then loosely by DFT, which in a few left the potential's cell as it was.", "In our tests the cohesive energies of 22 transition metals missed by 0.4 eV per atom on average, and a compound carries its elements' errors in proportion.", "The states at the Fermi level are averaged over about 0.1 eV.", "A label such as Pt1 counts that element's sites, in the structure's order.", "The formation energy is relative to double hcp La, fcc Pt, fcc Ag and diamond Si.", "Our list of phases has no other structure of this formula, so none was compared."], "structure": {"cell": {"a": 4.329, "c": 10.133}, "sites": [["La", "2g", 0, 0.5, 0.254], ["Pt", "1a", 0, 0, 0], ["Pt", "1b", 0.5, 0.5, 0], ["Pt", "2g", 0, 0.5, 0.6461], ["Ag", "1c", 0.5, 0.5, 0.5], ["Si", "1d", 0, 0, 0.5], ["Si", "2g", 0, 0.5, 0.8785]], "relaxed_in": "r²SCAN", "before_relaxation": {"source": "a calculated one from the Alexandria database", "space_group": "P-4m2", "cell": {"a": 4.347, "c": 10.186}, "sites": [["La", "2g", 0, 0.5, 0.2539], ["Pt", "1a", 0, 0, 0], ["Pt", "1b", 0.5, 0.5, 0], ["Pt", "2g", 0, 0.5, 0.6478], ["Ag", "1c", 0.5, 0.5, 0.5], ["Si", "1d", 0, 0, 0.5], ["Si", "2g", 0, 0.5, 0.8793]]}}, "values": {"formation_energy_eV_per_atom": -1.014, "energy_above_hull_meV_per_atom": 73, "cohesive_energy_eV_per_atom": 5.76, "band_gap_eV": 0.0, "states_at_fermi_level_per_eV_per_atom": 0.39, "unenhanced_sommerfeld_coefficient_mJ_per_K2_per_mol_of_atoms": 0.92, "density_g_per_cm3": 10.93, "volume_Å3_per_atom": 18.99, "magnetic_order": "none", "formation_energy_with_spin_orbit_eV_per_atom": -0.997, "band_gap_with_spin_orbit_eV": 0.0, "states_at_fermi_level_with_spin_orbit_per_eV_per_atom": 0.43, "dimensions_of_bonding": 3, "is_polar": false, "nearest_neighbours_Å": {"Pt–Si": 2.36, "Pt–Ag": 2.62, "La–Pt": 3.22}, "neighbours": {"La": "8 Pt (4 at 3.22 and 4 at 3.36 Å), 2 Ag at 3.30 Å and 6 Si (2 at 3.30 and 4 at 3.34 Å) [1 more Si at 3.80 Å]", "Pt1 and Pt2": "4 Si at 2.49 Å, 4 Pt at 3.06 Å and 4 La at 3.36 Å", "Pt3": "3 Si (1 at 2.36 and 2 at 2.62 Å), 2 Ag at 2.62 Å and 4 La at 3.22 Å", "Ag": "4 Pt at 2.62 Å, 4 Si at 3.06 Å and 4 La at 3.30 Å [distorted cuboctahedron]", "Si1": "4 Pt at 2.62 Å, 4 Ag at 3.06 Å and 4 La at 3.30 Å [distorted cuboctahedron]", "Si2": "5 Pt (1 at 2.36 and 4 at 2.49 Å) and 4 La at 3.34 Å [1 more La at 3.80 Å]"}, "shortest_distances_of_other_pairs_Å": {"Si–Si": 3.93}, "lowest_mixture_of_other_formulas": [{"formula": "LaPt2Si2", "space_group": "P4/nmm", "share_of_atoms": 0.5, "formation_energy_eV_per_atom": -1.189, "structure_is_from": "the Materials Project"}, {"formula": "LaPt2Si", "space_group": "Cmcm", "share_of_atoms": 0.4, "formation_energy_eV_per_atom": -1.232, "structure_is_from": "OQMD"}, {"formula": "Ag", "share_of_atoms": 0.1}], "energy_above_that_mixture_meV_per_atom": 73}, "notes_on_the_results": {"notes": ["No lower state came from starting with parallel or opposed spins."]}, "run_times": {"relaxation_and_ground_state": ["The learned potential PET-MAD, first guess at the structure, which DFT may not use (10 atoms): 9 s on 4 vCPUs (Intel Xeon).", "Our DFT code, r²SCAN single point, 9 runs (10 atoms): from 12 s (196 k-points, light settings) to 25 s (192 k-points, spin-polarised, light settings) on 4 vCPUs (AMD EPYC), summing to 2.7 min.", "Our DFT code, r²SCAN single point, 3 runs (20 atoms, spin-polarised, light settings): from 14 s (98 k-points) to 36 s (128 k-points) on 16 vCPUs (AMD EPYC), summing to 74 s.", "Our DFT code, r²SCAN relaxation (10 atoms, 196 k-points, 6 steps): 31 s on 4 vCPUs (AMD EPYC).", "Our DFT code, r²SCAN single point with band energies (10 atoms, 256 k-points, bands at 126 k-points): 12 s on 16 vCPUs (AMD EPYC).", "Our DFT code, r²SCAN single point with density of states (10 atoms, 147 k-points, 1,176-point k-mesh for the density of states): 26 s on 4 vCPUs (AMD EPYC).", "Our DFT code, r²SCAN+SOC single point with density of states (10 atoms, 147 k-points, 1,176-point k-mesh for the density of states): 39 s on 16 vCPUs (AMD EPYC).", "Together these used 49 vCPU-minutes."]}}